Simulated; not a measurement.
{"material": "amorphous SiO₂/largely crystalline HfO₂ with an oxide layer of 75% Ba and 25% Ag", "family": "dipole layers between amorphous silica and largely crystalline hafnia", "design": {"dopant": "Ba", "codopant": "Ag", "share": 25}, "added_cations_1e14_per_cm2": {"Ag": 1.81, "Ba": 5.44}, "method": "Learned potentials made this structure. NEP89 quenched the two films, and PET-MAD relaxed them, and then, with every mass set to 25 u, melted the middle of the stack at 5000 K, held it at 3200 K for 4.5 ps, cooled it to 1400 K in 9 ps and then to 100 K, and relaxed it. r²SCAN at 500 eV (PAW, Γ point, dipole correction) then relaxed it for up to 12 steps, towards 0.12 eV/Å. Atoms tagged 0 stayed where the potentials put them, and those tagged 2 moved as one body. The undoped stacks' and crystalline oxides' values were calculated beforehand in the DFT code, with the same PAW files. A threshold shift is the vacuum step of a blank, which is the same stack with a layer of HfO₂, less this stack's.", "check_against_measurements": "This method missed its check: for six elements, differences between mean shifts were 0.32 V off, where 0.25 was allowed and predicting no change gives 0.44. That supports a large change's direction, and not its size. The other quantities are unchecked. No measured shift was compared for Ag. No measured shift was compared for Ba.", "limits": "There is no silicon channel, gate metal or fixed charge, and the layer was put at the interface by hand. The potentials have no explicit long-range electrostatics. PET-MAD's energies favour large dipoles more than r²SCAN's do, so it probably exaggerates differences between layers. The slab's free faces can set its gap. The melt's height is fixed by an assumed volume for each oxide, which the added thickness mostly repeats.", "note": "This is one small glass. Its step scatters from glass to glass by 0.6 to 1.2 V, depending on the layer, so only the mean of many is a prediction. A state's shares are as the DFT code divides it among the atoms, and another division would give other shares.", "zero_of_the_shifts": "The blank only adds HfO₂ to HfO₂, which should shift nothing, yet its vacuum step lies 0.26 ± 0.05 V from that of the stack with no layer, for an unknown cause. So the zero of these shifts is unsure by about that much, and those from the blank were mostly more negative than the measured ones.", "threshold_shift_of_all_cells_V": {"mean": -1.365, "standard_error": 0.095, "cells": 126, "mean_from_the_stack_with_no_layer": -1.102}, "r2SCAN": {"vacuum_step_hafnia_less_silica_eV": -1.272, "slab_gap_eV": 3.114, "highest_filled_state_shares": {"O": 0.51, "Si": 0.0, "Hf": 0.03, "Ba": 0.01, "Ag": 0.44}, "lowest_empty_state_shares": {"O": 0.44, "Si": 0.0, "Hf": 0.56, "Ba": 0.0, "Ag": 0.0}, "threshold_shift_V": -0.316, "largest_force_left_eV_per_angstrom": 0.058, "dopants": {"Ag": {"effective_coordination_number": 2.64, "oxygen_bond_angstrom": 2.136, "share_of_its_oxygens_on_Si": 0.2, "share_of_its_oxygens_on_Hf": 0.8}, "Ba": {"effective_coordination_number": 5.44, "oxygen_bond_angstrom": 2.727, "share_of_its_oxygens_on_Si": 0.44, "share_of_its_oxygens_on_Hf": 0.7}}, "Si_O_Si_bridges": 42, "oxygens_on_one_Si": 12, "O_O_bonds": 0}, "structure_from_the_learned_potentials": {"cell_angstrom": [10.5, 10.5, 29.0], "elements": "O Si O O Si O O O O O O O Si Si O O Si Si O O Si O O O O O O Si Si O Si Si O Si Si Si O Si O O O Si Si O O O O O Si Si O O Si Si O O O O O O Si O O O O Si O O O O Si O O O O Hf O O Hf O O O O O O O Hf O O O O O O Hf O O O O Hf O O O Hf Hf O O Hf Hf O O O O O O O O Hf O Hf O Hf Hf O Hf O Hf O Hf O Hf Hf O Hf O O Hf O Hf Hf O O Hf O Hf O Ba Ba Ag Ag O Ba Ba O O Ba O Ba O O", "tags": "111010100010011100000100100111111011000101011111000100100001010010110010122222112211112221212122112212111122211111121222122221212111212122211211111111111111111", "positions_angstrom": [[1.913, 5.894, 9.565], [8.444, 9.572, 16.221], [10.334, 1.797, 10.535], [10.174, 3.996, 5.03], [3.601, 1.342, 16.456], [6.128, 1.006, 5.508], [5.794, 1.398, 10.118], [4.032, 7.667, 8.131], [0.287, 7.834, 7.346], [8.171, 8.088, 7.695], [3.184, 4.361, 15.408], [9.475, 1.37, 5.421], [5.433, 10.312, 6.402], [2.941, 4.617, 9.288], [9.771, 8.275, 9.616], [9.618, 10.008, 11.339], [9.619, 8.668, 8.095], [2.504, 10.096, 6.664], [2.319, 4.42, 5.408], [2.261, 8.677, 5.861], [0.765, 8.012, 5.801], [6.829, 7.297, 9.684], [1.303, 0.606, 6.291], [10.314, 9.224, 5.19], [8.623, 7.562, 12.109], [5.412, 8.695, 6.084], [7.575, 3.194, 5.332], [1.903, 6.956, 10.816], [6.312, 0.699, 11.543], [4.248, 5.02, 10.211], [5.953, 8.293, 10.632], [9.003, 0.887, 10.68], [10.145, 4.205, 9.654], [4.936, 7.294, 6.827], [4.381, 5.816, 11.673], [0.588, 3.257, 10.593], [6.409, 2.52, 7.634], [6.594, 1.3, 8.695], [6.242, 6.45, 7.274], [2.109, 3.314, 9.883], [8.523, 5.543, 8.254], [9.643, 8.355, 11.228], [10.264, 0.127, 6.075], [8.132, 0.977, 9.274], [0.689, 3.689, 12.122], [5.288, 0.918, 12.726], [5.212, 7.244, 11.65], [6.656, 9.548, 11.419], [9.132, 2.937, 5.738], [0.816, 5.0, 5.662], [6.099, 10.469, 7.885], [2.489, 8.336, 10.275], [6.217, 2.586, 6.009], [9.75, 4.507, 8.127], [2.816, 6.276, 11.983], [9.269, 3.171, 7.342], [0.504, 5.069, 7.26], [4.152, 6.164, 5.95], [0.719, 6.55, 5.098], [4.818, 9.21, 9.882], [3.755, 4.588, 6.181], [5.446, 2.351, 18.647], [2.544, 9.824, 8.256], [3.454, 4.271, 7.745], [0.561, 7.455, 11.582], [7.463, 6.754, 8.267], [4.906, 4.807, 12.766], [7.857, 1.329, 11.8], [3.888, 0.28, 6.261], [4.923, 3.544, 5.682], [3.468, 8.806, 9.113], [9.679, 10.195, 7.538], [0.105, 9.422, 19.234], [2.746, 2.454, 21.95], [0.02, 2.445, 22.145], [4.15, 7.695, 22.44], [2.778, 0.697, 23.901], [8.03, 0.697, 23.902], [10.326, 2.551, 19.137], [5.53, 8.562, 17.498], [0.014, 5.942, 22.149], [8.024, 4.196, 23.916], [0.347, 4.034, 15.088], [5.003, 1.793, 15.759], [4.138, 5.887, 18.188], [6.739, 4.414, 19.985], [9.397, 4.192, 22.441], [2.774, 4.194, 23.911], [0.34, 0.69, 23.96], [3.038, 2.562, 17.41], [2.738, 5.94, 21.953], [5.871, 6.082, 16.018], [7.988, 5.94, 21.955], [8.283, 5.754, 19.759], [7.997, 2.456, 21.955], [0.021, 9.44, 22.141], [8.125, 2.374, 18.406], [4.448, 7.713, 20.364], [1.488, 2.445, 23.533], [8.027, 7.693, 23.906], [1.524, 3.805, 18.994], [5.586, 7.7, 23.97], [4.772, 9.507, 19.028], [1.583, 3.978, 16.654], [3.912, 0.125, 17.479], [9.544, 4.189, 20.231], [4.15, 4.196, 22.44], [6.739, 2.448, 23.537], [5.267, 9.445, 22.148], [0.064, 2.52, 17.223], [9.198, 0.889, 20.308], [2.731, 8.91, 18.977], [6.639, 0.036, 19.633], [4.017, 4.173, 20.359], [8.602, 6.056, 17.818], [0.336, 7.693, 23.965], [3.807, 6.091, 16.191], [5.59, 0.696, 23.963], [9.402, 7.691, 22.437], [5.583, 4.196, 23.969], [8.615, 9.492, 19.712], [4.156, 0.698, 22.436], [2.775, 7.693, 23.908], [6.734, 5.945, 23.54], [5.271, 2.449, 22.148], [6.96, 2.162, 19.936], [5.264, 5.948, 22.154], [1.713, 10.012, 20.157], [2.745, 9.444, 21.952], [5.145, 5.858, 19.811], [6.99, 7.241, 17.135], [1.446, 1.383, 19.611], [1.487, 9.44, 23.533], [7.574, 3.247, 15.563], [7.997, 9.443, 21.953], [3.244, 2.537, 19.445], [0.333, 4.192, 23.967], [9.407, 0.692, 22.435], [6.737, 9.445, 23.535], [3.839, 0.641, 20.278], [6.73, 6.99, 19.249], [1.483, 5.94, 23.537], [9.178, 7.578, 20.356], [6.698, 2.081, 16.813], [9.894, 9.888, 15.672], [10.082, 5.742, 13.302], [9.775, 1.759, 14.594], [9.211, 4.602, 16.447], [6.308, 4.42, 14.31], [7.662, 8.324, 15.508], [1.663, 9.11, 16.53], [5.351, 9.31, 14.489], [1.758, 5.935, 16.997], [7.516, 0.423, 16.081], [1.568, 6.298, 19.527], [2.516, 0.986, 15.321], [3.389, 2.762, 13.276], [3.446, 7.764, 15.282], [8.33, 9.035, 17.783]]}, "structure_after_r2SCAN": {"cell_angstrom": [10.5, 10.5, 29.0], "elements": "O Si O O Si O O O O O O O Si Si O O Si Si O O Si O O O O O O Si Si O Si Si O Si Si Si O Si O O O Si Si O O O O O Si Si O O Si Si O O O O O O Si O O O O Si O O O O Si O O O O Hf O O Hf O O O O O O O Hf O O O O O O Hf O O O O Hf O O O Hf Hf O O Hf Hf O O O O O O O O Hf O Hf O Hf Hf O Hf O Hf O Hf O Hf Hf O Hf O O Hf O Hf Hf O O Hf O Hf O Ba Ba Ag Ag O Ba Ba O O Ba O Ba O O", "tags": "111010100010011100000100100111111011000101011111000100100001010010110010122222112211112221212122112212111122211111121222122221212111212122211211111111111111111", "positions_angstrom": [[1.868, 5.87, 9.577], [8.063, 9.387, 15.976], [10.358, 1.734, 10.421], [10.174, 3.996, 5.03], [3.263, 1.2, 16.196], [6.128, 1.006, 5.508], [5.801, 1.428, 10.108], [4.032, 7.667, 8.131], [0.287, 7.834, 7.346], [8.171, 8.088, 7.695], [2.831, 4.204, 15.188], [9.475, 1.37, 5.421], [5.433, 10.312, 6.402], [2.925, 4.623, 9.267], [9.805, 8.297, 9.612], [9.622, 10.001, 11.358], [9.619, 8.668, 8.095], [2.504, 10.096, 6.664], [2.319, 4.42, 5.408], [2.261, 8.677, 5.861], [0.765, 8.012, 5.801], [6.813, 7.291, 9.669], [1.303, 0.606, 6.291], [10.314, 9.224, 5.19], [8.542, 7.551, 11.992], [5.412, 8.695, 6.084], [7.575, 3.194, 5.332], [1.866, 6.943, 10.823], [6.331, 0.7, 11.516], [4.23, 5.045, 10.169], [5.958, 8.299, 10.621], [9.012, 0.857, 10.64], [10.132, 4.181, 9.655], [4.936, 7.294, 6.827], [4.365, 5.829, 11.634], [0.617, 3.184, 10.508], [6.409, 2.52, 7.634], [6.594, 1.3, 8.695], [6.242, 6.45, 7.274], [2.113, 3.278, 9.782], [8.523, 5.543, 8.254], [9.636, 8.349, 11.219], [10.264, 0.127, 6.075], [8.127, 0.947, 9.25], [0.744, 3.582, 12.033], [5.3, 0.899, 12.687], [5.215, 7.244, 11.632], [6.698, 9.57, 11.332], [9.132, 2.937, 5.738], [0.816, 5.0, 5.662], [6.099, 10.469, 7.885], [2.435, 8.319, 10.252], [6.217, 2.586, 6.009], [9.75, 4.507, 8.127], [2.818, 6.296, 11.964], [9.269, 3.171, 7.342], [0.504, 5.069, 7.26], [4.152, 6.164, 5.95], [0.719, 6.55, 5.098], [4.781, 9.204, 9.91], [3.755, 4.588, 6.181], [5.045, 2.215, 18.425], [2.544, 9.824, 8.256], [3.454, 4.271, 7.745], [0.518, 7.416, 11.602], [7.463, 6.754, 8.267], [4.855, 4.794, 12.71], [7.882, 1.345, 11.762], [3.888, 0.28, 6.261], [4.923, 3.544, 5.682], [3.447, 8.794, 9.118], [9.679, 10.195, 7.538], [-0.259, 9.281, 18.977], [2.357, 2.312, 21.692], [-0.369, 2.303, 21.886], [3.761, 7.553, 22.182], [2.389, 0.555, 23.643], [7.641, 0.555, 23.643], [9.951, 2.407, 18.876], [5.168, 8.376, 17.258], [-0.375, 5.8, 21.891], [7.635, 4.054, 23.658], [-0.01, 3.916, 14.836], [4.652, 1.742, 15.531], [3.713, 5.735, 17.963], [6.352, 4.255, 19.762], [9.008, 4.05, 22.182], [2.385, 4.052, 23.652], [-0.05, 0.548, 23.702], [2.621, 2.367, 17.155], [2.349, 5.798, 21.695], [5.509, 5.848, 15.848], [7.598, 5.798, 21.696], [7.899, 5.608, 19.518], [7.608, 2.314, 21.696], [-0.368, 9.298, 21.883], [7.742, 2.246, 18.177], [4.062, 7.576, 20.106], [1.099, 2.303, 23.274], [7.638, 7.551, 23.647], [1.141, 3.68, 18.724], [5.197, 7.558, 23.712], [4.426, 9.359, 18.765], [1.213, 3.851, 16.404], [3.642, -0.026, 17.181], [9.159, 4.044, 19.982], [3.761, 4.054, 22.182], [6.35, 2.306, 23.279], [4.878, 9.303, 21.89], [-0.3, 2.355, 16.971], [8.839, 0.744, 20.051], [2.365, 8.798, 18.689], [6.274, -0.116, 19.354], [3.631, 4.024, 20.113], [8.233, 5.895, 17.581], [-0.053, 7.551, 23.707], [3.451, 5.938, 15.956], [5.201, 0.554, 23.704], [9.013, 7.549, 22.179], [5.194, 4.054, 23.711], [8.251, 9.349, 19.452], [3.767, 0.556, 22.178], [2.386, 7.551, 23.649], [6.345, 5.803, 23.282], [4.882, 2.307, 21.889], [6.564, 2.071, 19.699], [4.874, 5.806, 21.896], [1.352, 9.877, 19.883], [2.356, 9.302, 21.694], [4.746, 5.712, 19.562], [6.627, 7.059, 16.884], [1.071, 1.247, 19.348], [1.098, 9.298, 23.274], [7.355, 2.987, 15.366], [7.608, 9.301, 21.695], [2.869, 2.396, 19.183], [-0.056, 4.05, 23.708], [9.018, 0.55, 22.177], [6.348, 9.303, 23.276], [3.456, 0.495, 20.018], [6.339, 6.802, 18.988], [1.094, 5.798, 23.278], [8.795, 7.433, 20.099], [6.363, 1.906, 16.585], [9.51, 9.718, 15.43], [9.713, 5.469, 12.955], [9.48, 1.581, 14.393], [8.896, 4.559, 16.15], [6.276, 4.242, 14.11], [7.282, 8.145, 15.258], [1.296, 8.934, 16.247], [4.956, 9.278, 14.408], [1.389, 5.818, 16.721], [7.102, 0.214, 15.866], [1.174, 6.188, 19.24], [2.239, 0.793, 15.026], [3.288, 2.683, 13.115], [3.116, 7.617, 15.062], [7.974, 8.857, 17.536]]}, "run_times": ["melt and quench of 2 cells with the learned potential PET-MAD, 64 runs (159 atoms): 2,078 to 5,082 s each on 4 vCPUs (AMD EPYC, Intel Xeon).", "r²SCAN relaxation, 126 runs (159 atoms): 127 to 819 s each on 16 vCPUs (AMD EPYC, Intel Xeon).", "HSE06 single point, 4 runs (159 atoms): 568 to 1,014 s each on 16 vCPUs (AMD EPYC, Intel Xeon)."]}